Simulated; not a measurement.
{"series": "Crystals in P6_3/mmc with 2 Bi and 2 X in the primitive cell: Hall coefficients", "what_changes": "the element X, and at times its site or the structure's type", "about": "These values are gathered from the members' own records, and the series may have further members that aren't given here. A pair of members is compared in the methods that have both. The methods disagree on it if two put it in opposite orders, each by more than any stated margin, and it's otherwise too close to tell if one is within that margin. Signs are counted likewise. A percentage is null where the mean size is within the margin. Agreement between methods doesn't show that they're right.", "quantities": [{"quantity": "the mean weak-field Hall coefficient at 295 K, for equal mean free paths, in 1e-10 m³/C", "methods_and_checks": ["Plane-wave PAW DFT, on perfect crystals at zero pressure, some of which may really be disordered, or stable only at another pressure or temperature. The main method is r²SCAN. Every method takes the main one's 0 K lattice. The transport is semiclassical, and the scattering isn't calculated: all states are assumed to have equal paths. The mean is a third of the Hall tensor's trace, and is negative for electrons. Our Hall coefficients missed their lab check, which was fixed beforehand for equal paths. In 15 nonmagnetic compounds at room temperature, two of them silicides and none an aluminide, the main method's differed from the measured ones by a median 59%, with one sign wrong, and 5 of 14 elements' signs were wrong too. For equal times the compounds' differed by 57%, with no sign wrong. With the phonons' own scattering they differed by 39%, with no sign wrong, in the 14 that gave a value. Most of the measurements are of films or were read off figures, and three doubtful ones were left out. Other studies of three of our worst misses, which we looked for only afterwards, differ from those used by up to tenfold and lie nearer to ours, so these figures may overstate our errors up to twofold."], "members": [{"member": "NiBi (P6_3/mmc)", "note": "In HSE06 the program warned of a possible lower state, with a gap or unpaired spins, though true metals can get that warning too. None was searched for.", "r²SCAN": -0.842, "PBEsol": -0.862, "LAK": -0.824, "HSE06": -1.04, "r²SCAN with spin–orbit coupling": -0.856}, {"member": "RhBi (P6_3/mmc)", "note": "In HSE06 the program warned of a possible lower state, with a gap or unpaired spins, though true metals can get that warning too. None was searched for. Its lattice has imaginary harmonic phonons at 295 K in r²SCAN, PBEsol and RPBE, of up to 4.6i meV. Whether the real crystal keeps this structure wasn't calculated. The mean Hall coefficient's sign depends on the scattering: r²SCAN's for equal paths is the opposite of that for equal times, and so may be wrong. In r²SCAN its bands' parts of the mean Hall coefficient for equal paths nearly cancel, so unequal scattering could change even its sign.", "r²SCAN": -0.049, "PBEsol": 0.05, "LAK": -0.001, "HSE06": 0.246, "r²SCAN with spin–orbit coupling": -0.017}, {"member": "PdBi (P6_3/mmc)", "note": "In HSE06 the program warned of a possible lower state, with a gap or unpaired spins, though true metals can get that warning too. None was searched for.", "r²SCAN": -1.36, "PBEsol": -1.2, "LAK": -1.37, "HSE06": -1.36, "r²SCAN with spin–orbit coupling": -2.17}, {"member": "PtBi (P6_3/mmc)", "note": "In HSE06 the program warned of a possible lower state, with a gap or unpaired spins, though true metals can get that warning too. None was searched for.", "r²SCAN": -1.29, "PBEsol": -1.27, "LAK": -1.32, "HSE06": -1.28, "r²SCAN with spin–orbit coupling": -1.35}], "agreement": {"margin": 0.05, "all methods": {"on_each_member's_sign": {"agree": 3, "disagree": 0, "too_close_to_tell": 1}, "on_each_pair's_order": {"agree": 5, "disagree": 1}}, "PBEsol against r²SCAN": {"on_each_member's_sign": {"agree": 3, "disagree": 0, "too_close_to_tell": 1}, "on_each_pair's_order": {"agree": 5, "disagree": 1}, "mean_difference": 0.0648, "mean_absolute_difference_as_percent_of_the_mean_size": 8.4, "mean_absolute_difference_in_changes_between_members_as_percent_of_their_mean_size": 14.1}, "LAK against r²SCAN": {"on_each_member's_sign": {"agree": 3, "disagree": 0, "too_close_to_tell": 1}, "on_each_pair's_order": {"agree": 5, "disagree": 0, "too_close_to_tell": 1}, "mean_difference": 0.0065, "mean_absolute_difference_as_percent_of_the_mean_size": 3.0, "mean_absolute_difference_in_changes_between_members_as_percent_of_their_mean_size": 6.0}, "HSE06 against r²SCAN": {"on_each_member's_sign": {"agree": 3, "disagree": 0, "too_close_to_tell": 1}, "on_each_pair's_order": {"agree": 6, "disagree": 0}, "mean_difference": 0.0267, "mean_absolute_difference_as_percent_of_the_mean_size": 14.2, "mean_absolute_difference_in_changes_between_members_as_percent_of_their_mean_size": 34.0}, "r²SCAN with spin–orbit coupling against r²SCAN": {"on_each_member's_sign": {"agree": 3, "disagree": 0, "too_close_to_tell": 1}, "on_each_pair's_order": {"agree": 6, "disagree": 0}, "mean_difference": -0.213, "mean_absolute_difference_as_percent_of_the_mean_size": 25.9, "mean_absolute_difference_in_changes_between_members_as_percent_of_their_mean_size": 58.7}}}, {"quantity": "the mean weak-field Hall coefficient at 295 K, for equal relaxation times, in 1e-10 m³/C", "methods_and_checks": ["Plane-wave PAW DFT, on perfect crystals at zero pressure, some of which may really be disordered, or stable only at another pressure or temperature. The main method is r²SCAN. Every method takes the main one's 0 K lattice. The transport is semiclassical, and the scattering isn't calculated: all states are assumed to have equal times. The mean is a third of the Hall tensor's trace, and is negative for electrons. Our Hall coefficients missed their lab check, which was fixed beforehand for equal paths. In 15 nonmagnetic compounds at room temperature, two of them silicides and none an aluminide, the main method's differed from the measured ones by a median 59%, with one sign wrong, and 5 of 14 elements' signs were wrong too. For equal times the compounds' differed by 57%, with no sign wrong. With the phonons' own scattering they differed by 39%, with no sign wrong, in the 14 that gave a value. Most of the measurements are of films or were read off figures, and three doubtful ones were left out. Other studies of three of our worst misses, which we looked for only afterwards, differ from those used by up to tenfold and lie nearer to ours, so these figures may overstate our errors up to twofold."], "members": [{"member": "NiBi (P6_3/mmc)", "note": "In HSE06 the program warned of a possible lower state, with a gap or unpaired spins, though true metals can get that warning too. None was searched for.", "r²SCAN": -0.892, "PBEsol": -0.878, "LAK": -0.857, "HSE06": -0.718, "r²SCAN with spin–orbit coupling": -1.15}, {"member": "RhBi (P6_3/mmc)", "note": "In HSE06 the program warned of a possible lower state, with a gap or unpaired spins, though true metals can get that warning too. None was searched for. Its lattice has imaginary harmonic phonons at 295 K in r²SCAN, PBEsol and RPBE, of up to 4.6i meV. Whether the real crystal keeps this structure wasn't calculated. The mean Hall coefficient's sign depends on the scattering: r²SCAN's for equal paths is the opposite of that for equal times, and so may be wrong. In r²SCAN its bands' parts of the mean Hall coefficient for equal paths nearly cancel, so unequal scattering could change even its sign.", "r²SCAN": 0.615, "PBEsol": 0.619, "LAK": 0.707, "HSE06": 0.61, "r²SCAN with spin–orbit coupling": 0.454}, {"member": "PdBi (P6_3/mmc)", "note": "In HSE06 the program warned of a possible lower state, with a gap or unpaired spins, though true metals can get that warning too. None was searched for.", "r²SCAN": -1.14, "PBEsol": -1.14, "LAK": -1.14, "HSE06": -1.08, "r²SCAN with spin–orbit coupling": -1.98}, {"member": "PtBi (P6_3/mmc)", "note": "In HSE06 the program warned of a possible lower state, with a gap or unpaired spins, though true metals can get that warning too. None was searched for.", "r²SCAN": -0.899, "PBEsol": -0.797, "LAK": -0.979, "HSE06": -0.892, "r²SCAN with spin–orbit coupling": -1.0}], "agreement": {"margin": 0.05, "all methods": {"on_each_member's_sign": {"agree": 4, "disagree": 0}, "on_each_pair's_order": {"agree": 5, "disagree": 1}}, "PBEsol against r²SCAN": {"on_each_member's_sign": {"agree": 4, "disagree": 0}, "on_each_pair's_order": {"agree": 5, "disagree": 0, "too_close_to_tell": 1}, "mean_difference": 0.03, "mean_absolute_difference_as_percent_of_the_mean_size": 3.4, "mean_absolute_difference_in_changes_between_members_as_percent_of_their_mean_size": 6.0}, "LAK against r²SCAN": {"on_each_member's_sign": {"agree": 4, "disagree": 0}, "on_each_pair's_order": {"agree": 5, "disagree": 0, "too_close_to_tell": 1}, "mean_difference": 0.0118, "mean_absolute_difference_as_percent_of_the_mean_size": 5.8, "mean_absolute_difference_in_changes_between_members_as_percent_of_their_mean_size": 10.5}, "HSE06 against r²SCAN": {"on_each_member's_sign": {"agree": 4, "disagree": 0}, "on_each_pair's_order": {"agree": 5, "disagree": 0, "too_close_to_tell": 1}, "mean_difference": 0.059, "mean_absolute_difference_as_percent_of_the_mean_size": 6.9, "mean_absolute_difference_in_changes_between_members_as_percent_of_their_mean_size": 11.2}, "r²SCAN with spin–orbit coupling against r²SCAN": {"on_each_member's_sign": {"agree": 4, "disagree": 0}, "on_each_pair's_order": {"agree": 5, "disagree": 0, "too_close_to_tell": 1}, "mean_difference": -0.34, "mean_absolute_difference_as_percent_of_the_mean_size": 38.4, "mean_absolute_difference_in_changes_between_members_as_percent_of_their_mean_size": 43.9}}}, {"quantity": "the mean weak-field Hall coefficient at 295 K, for the phonons' own scattering, in 1e-10 m³/C", "methods_and_checks": ["Plane-wave PAW DFT, on perfect crystals at zero pressure, some of which may really be disordered, or stable only at another pressure or temperature. The main method is r²SCAN. The linearised Boltzmann equation was solved at 295 K, at each functional's own 0 K lattice and without spin–orbit coupling, with harmonic phonons and their couplings from density-functional perturbation theory. It leaves out thermal expansion, anharmonicity, defects and all other scattering. The mean is a third of the Hall tensor's trace, and is negative for electrons. Our Hall coefficients missed their lab check, which was fixed beforehand for equal paths. In 15 nonmagnetic compounds at room temperature, two of them silicides and none an aluminide, the main method's differed from the measured ones by a median 59%, with one sign wrong, and 5 of 14 elements' signs were wrong too. For equal times the compounds' differed by 57%, with no sign wrong. With the phonons' own scattering they differed by 39%, with no sign wrong, in the 14 that gave a value. Most of the measurements are of films or were read off figures, and three doubtful ones were left out. Other studies of three of our worst misses, which we looked for only afterwards, differ from those used by up to tenfold and lie nearer to ours, so these figures may overstate our errors up to twofold."], "members": [{"member": "NiBi (P6_3/mmc)", "note": "In HSE06 the program warned of a possible lower state, with a gap or unpaired spins, though true metals can get that warning too. None was searched for.", "r²SCAN": -1.13, "PBEsol": -0.992, "RPBE": -1.09}, {"member": "RhBi (P6_3/mmc)", "note": "In HSE06 the program warned of a possible lower state, with a gap or unpaired spins, though true metals can get that warning too. None was searched for. Its lattice has imaginary harmonic phonons at 295 K in r²SCAN, PBEsol and RPBE, of up to 4.6i meV. Whether the real crystal keeps this structure wasn't calculated. There's no value in r²SCAN, PBEsol and RPBE."}, {"member": "PdBi (P6_3/mmc)", "note": "In HSE06 the program warned of a possible lower state, with a gap or unpaired spins, though true metals can get that warning too. None was searched for.", "r²SCAN": -1.42, "PBEsol": -1.2, "RPBE": -1.41}, {"member": "PtBi (P6_3/mmc)", "note": "In HSE06 the program warned of a possible lower state, with a gap or unpaired spins, though true metals can get that warning too. None was searched for.", "r²SCAN": -1.06, "PBEsol": -0.894, "RPBE": -1.03}], "agreement": {"margin": 0.05, "all methods": {"on_each_member's_sign": {"agree": 3, "disagree": 0}, "on_each_pair's_order": {"agree": 3, "disagree": 0}}, "PBEsol against r²SCAN": {"on_each_member's_sign": {"agree": 3, "disagree": 0}, "on_each_pair's_order": {"agree": 3, "disagree": 0}, "mean_difference": 0.175, "mean_absolute_difference_as_percent_of_the_mean_size": 14.5, "mean_absolute_difference_in_changes_between_members_as_percent_of_their_mean_size": 22.8}, "RPBE against r²SCAN": {"on_each_member's_sign": {"agree": 3, "disagree": 0}, "on_each_pair's_order": {"agree": 3, "disagree": 0}, "mean_difference": 0.0267, "mean_absolute_difference_as_percent_of_the_mean_size": 2.2, "mean_absolute_difference_in_changes_between_members_as_percent_of_their_mean_size": 8.3}}}, {"quantity": "the transverse magnetoresistance at 295 K, in 10 T and for a path of 10 nm, in %", "methods_and_checks": ["Plane-wave PAW DFT, on perfect crystals at zero pressure, some of which may really be disordered, or stable only at another pressure or temperature. The main method is r²SCAN. Every method takes the main one's 0 K lattice. The transport is semiclassical, and the scattering isn't calculated: all states are assumed to have equal paths. It's a mean over three axes at right angles, and has no lab check."], "members": [{"member": "NiBi (P6_3/mmc)", "note": "In HSE06 the program warned of a possible lower state, with a gap or unpaired spins, though true metals can get that warning too. None was searched for.", "r²SCAN": 0.94, "PBEsol": 0.94, "LAK": 0.96, "HSE06": 0.91, "r²SCAN with spin–orbit coupling": 1.0}, {"member": "RhBi (P6_3/mmc)", "note": "In HSE06 the program warned of a possible lower state, with a gap or unpaired spins, though true metals can get that warning too. None was searched for. Its lattice has imaginary harmonic phonons at 295 K in r²SCAN, PBEsol and RPBE, of up to 4.6i meV. Whether the real crystal keeps this structure wasn't calculated.", "r²SCAN": 1.1, "PBEsol": 1.1, "LAK": 1.1, "HSE06": 1.1, "r²SCAN with spin–orbit coupling": 1.0}, {"member": "PdBi (P6_3/mmc)", "note": "In HSE06 the program warned of a possible lower state, with a gap or unpaired spins, though true metals can get that warning too. None was searched for.", "r²SCAN": 0.83, "PBEsol": 0.89, "LAK": 0.85, "HSE06": 0.84, "r²SCAN with spin–orbit coupling": 0.85}, {"member": "PtBi (P6_3/mmc)", "note": "In HSE06 the program warned of a possible lower state, with a gap or unpaired spins, though true metals can get that warning too. None was searched for.", "r²SCAN": 1.2, "PBEsol": 1.2, "LAK": 1.2, "HSE06": 1.2, "r²SCAN with spin–orbit coupling": 0.9}], "agreement": {"margin": 0.01, "all methods": {"on_each_member's_sign": {"agree": 4, "disagree": 0}, "on_each_pair's_order": {"agree": 3, "disagree": 2, "too_close_to_tell": 1}}, "PBEsol against r²SCAN": {"on_each_member's_sign": {"agree": 4, "disagree": 0}, "on_each_pair's_order": {"agree": 6, "disagree": 0}, "mean_difference": 0.015, "mean_absolute_difference_as_percent_of_the_mean_size": 1.5, "mean_absolute_difference_in_changes_between_members_as_percent_of_their_mean_size": 14.2}, "LAK against r²SCAN": {"on_each_member's_sign": {"agree": 4, "disagree": 0}, "on_each_pair's_order": {"agree": 6, "disagree": 0}, "mean_difference": 0.01, "mean_absolute_difference_as_percent_of_the_mean_size": 1.0, "mean_absolute_difference_in_changes_between_members_as_percent_of_their_mean_size": 6.3}, "HSE06 against r²SCAN": {"on_each_member's_sign": {"agree": 4, "disagree": 0}, "on_each_pair's_order": {"agree": 6, "disagree": 0}, "mean_difference": -0.005, "mean_absolute_difference_as_percent_of_the_mean_size": 1.0, "mean_absolute_difference_in_changes_between_members_as_percent_of_their_mean_size": 9.4}, "r²SCAN with spin–orbit coupling against r²SCAN": {"on_each_member's_sign": {"agree": 4, "disagree": 0}, "on_each_pair's_order": {"agree": 3, "disagree": 2, "too_close_to_tell": 1}, "mean_difference": -0.08, "mean_absolute_difference_as_percent_of_the_mean_size": 11.8, "mean_absolute_difference_in_changes_between_members_as_percent_of_their_mean_size": 94.5}}}]}